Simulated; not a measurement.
{"formula": "RbScHBP2O9", "space_group": "P-1", "property": "large polarons", "method": {"name": "r²SCAN, by Fröhlich's model and Feynman's solution of it, from the band masses, the Born charges and the vibrations at Γ", "program": "dft", "known_error": "In our tests on six simple semiconductors and halides, the electrons' coupling lay within 20% of the value that follows from measurements in five (listed by Devreese, arXiv:cond-mat/0004497) and was half of it in CuCl (whose measured phonon we took from memory), and holes, edges of d or f bands and compounds of Pb, Bi or Po weren't tested."}, "notes": ["Masses are in electron masses, at the polar phonons' energy from each band edge, and α is the Fröhlich coupling. The model leaves out short-range forces, which can trap a carrier whatever its α.", "Here k is in the reciprocal vectors of the cell that is given.", "The remaining notes are on the crystal's structure and ground state.", "The gap in r²SCAN is typically 20 to 30% too narrow, by our tests."], "caution": "Some of these results are doubtful; see the notes after them.", "structure": {"cell": {"a": 5.34, "b": 8.437, "c": 8.39, "alpha": 87.62, "beta": 80.13, "gamma": 86.71}, "sites": [["Rb", "2i", 0.2231, 0.324, 0.1215], ["Sc", "2i", 0.2178, 0.8072, 0.2005], ["H", "2i", 0.0928, 0.8713, 0.5213], ["B", "2i", 0.3862, 0.7248, 0.5633], ["P", "2i", 0.2883, 0.9403, 0.8049], ["P", "2i", 0.3103, 0.4187, 0.6969], ["O", "2i", 0.042, 0.9987, 0.7445], ["O", "2i", 0.0664, 0.3556, 0.7912], ["O", "2i", 0.2151, 0.799, 0.4589], ["O", "2i", 0.2241, 0.8289, 0.954], ["O", "2i", 0.2486, 0.5982, 0.6649], ["O", "2i", 0.3777, 0.338, 0.531], ["O", "2i", 0.4488, 0.0733, 0.8381], ["O", "2i", 0.458, 0.8415, 0.6686], ["O", "2i", 0.468, 0.6029, 0.2101]], "relaxed_in": "r²SCAN", "starting_structure": "a measured one from the Crystallography Open Database"}, "values": {"electron_frohlich_coupling": 13.5, "electron_polaron_binding_meV": null, "electron_polaron_mass_m_e": null, "hole_frohlich_coupling": 9.13, "hole_polaron_binding_meV": null, "hole_polaron_mass_m_e": null, "mean_longitudinal_polar_phonon_meV": 72}, "ground_state": {"method": "r²SCAN", "program": "dft", "energy_above_hull_meV_per_atom": 0, "magnetic_order": "none"}, "notes_on_the_results": {"notes": ["ε∞ is 2.66 and ε₀ is 6.65, and 1/ε∞ − 1/ε₀, as a mean over directions, is 0.226. The longitudinal polar modes that screen most lie between 29 and 152 meV. One mean stands for them only roughly.", "Electrons, at a point near k = (0.24, −0.27, 0.05): the conductivity mass is 15, and α uses ⟨√m⟩² = 16. Summed over the polar modes, α is 13.50, and with a mean phonon of 72 meV the length √(ħ/2mω) is 1.8 Å. The polaron is bound by 1610 meV, and its mass is 9400. By direction and band, the masses run from about 11 to 40 or more, so one mass stands for them only roughly. The polaron's binding and mass count as no value, since so strongly coupled a carrier may well trap itself and hop, which a large polaron's model doesn't describe. At the zone-boundary point k = (0, 0.5, 0) the conduction bands are within 0.02 eV of this edge, which a parabola with that conductivity mass wouldn't be, so the electrons' values are rough.", "Holes, at the zone-boundary point k = (0, 0.5, 0): the conductivity mass is 6.2, and α uses ⟨√m⟩² = 7.4. Summed over the polar modes, α is 9.13, and with a mean phonon of 72 meV the length √(ħ/2mω) is 2.7 Å. The polaron is bound by 842 meV, and its mass is 860. With the band's anisotropy, the coupling is taken to add to the polaron's mass as α = 10.42 would in a round band. By direction and band, the masses run from about 3.8 to 22 or more, so one mass stands for them only roughly. The polaron's binding and mass count as no value, since so strongly coupled a carrier may well trap itself and hop, which a large polaron's model doesn't describe."]}, "run_times": {"this_property": ["r²SCAN DFPT Γ-point phonons, permittivity and Born charges with their ground state (30 atoms, 32 k-points, further k-points of its own for the field's response): 66 s on 16 vCPUs (AMD EPYC).", "r²SCAN single point with band energies, 5 runs (30 atoms, 32 k-points): from 6 s (bands at 8 k-points) to 50 s (bands at 392 k-points) on 16 vCPUs, summing to 87 s.", "Together these used 41 vCPU-minutes."]}}